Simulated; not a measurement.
{"title": "A matched pair for the selective deposition of Ru: Ru(tmm)(CO)₃, with Si(nPr)(OMe)₃ as the inhibitor, on Co(0001) and on SiO₂", "precursor": "Ru(tmm)(CO)₃ [tricarbonyl(trimethylenemethane)ruthenium]", "inhibitor": "Si(nPr)(OMe)₃ [trimethoxy(propyl)silane]", "co-reactant": "H₂ [hydrogen]", "series": ["Selective deposition: Ru(tmm)(CO)₃ [tricarbonyl(trimethylenemethane)ruthenium], after Si(nPr)(OMe)₃ [trimethoxy(propyl)silane], on two surfaces. The first is each member in turn, and the second is amorphous SiO₂ with 4.1 OH per nm²", "Selective deposition: Ru(tmm)(CO)₃ [tricarbonyl(trimethylenemethane)ruthenium], after each inhibitor, on two surfaces. The first is bare Co(0001), and the second is amorphous SiO₂ with 4.1 OH per nm²"], "method": "Plane-wave PAW DFT, on periodic slabs. Learned potentials quenched any glass and proposed the poses and paths, and r²SCAN+rVV10 refined the lowest, so it gives the structures, bond lengths and charges. The other functionals' energies are single points on those structures, with hybrids only where the slab has a gap. A lower pose or path may exist, and only a few sorts of first reaction were searched. On a layer those were up to three sorts at what is left of the surface, and one attack on the inhibitor.", "known_errors": "Such calculations failed our test of whether they predict a measured selectivity. A kinetic rule, which we fixed beforehand, turned their energies into a call of growth on one surface, on the other, or with no selectivity. It was right for 22 of 50 published cases (44%), where always saying “no selectivity” is right for 25. Of the 25 selective cases it got 6 and had 3 backwards, and it called 9 of the other 25 selective. Where all the functionals agreed it was right for 19 of 38. On 24 further cases it got 11, as does that same guess. This tests the slabs, the energies and that rule together, and says nothing of any one energy's accuracy. The simpler comparisons of rates that are given here weren't tested themselves, and neither they nor the methods' agreement should be read as a forecast of whether or where a film grows. Each surface is one small, ideal patch, which is taken to stay as it is. A rate is that of the most reactive site that was found, however scarce, so a face with few such sites can seem as reactive as one with many. Steps, grain boundaries, dirt, later reactions, the precursor's decomposition in the gas and the growth of nuclei are left out, so a ratio of first steps' rates isn't a film's selectivity. This method's transition states missed our check against measurements: r²SCAN+rVV10 put 18 of 19, mostly of small molecules on silicon and metals, lower against the gas than experiments do, and was off by 0.38 eV on average (76% of their mean size, or 3.7 decades in a rate at 250 °C), and rev-vdW-DF2 by 0.30 eV (59%). A second check judged r²SCAN+rVV10's mean errors by pass marks that we fixed beforehand. Its measurements are mostly of small molecules, and its desorptions mostly of weakly bound ones, near 200 K. The 55 free-energy barriers to desorption from metals were 22% off, mostly too high, which passes, but is no better than guessing one value for all (rev-vdW-DF2 was 30% off, mostly too low, and misses). Without Au and Ag r²SCAN+rVV10's error is 32%, which would miss. The 31 on bare oxides and graphite were 18% off, which passes (rev-vdW-DF2 was 29% off, and misses). The 20 prefactors of desorption were 1.5 decades off, mostly too high, which only just passes, but is no better than guessing one value for all. The 16 free-energy barriers to a first reaction on metals were 26% off, mostly too low, which misses (rev-vdW-DF2 was 26% off, mostly too low, and misses). The 14 free-energy barriers to a layer's decomposition on metals were 51% off, mostly too high, which misses, and is no better than guessing one value for all (rev-vdW-DF2 was 50% off, and misses). The worst was four times too high, in a perfect layer that left its fragments no free site, and 3 more layers gave no value. The 10 chances that a precursor reacts at a collision were 4.2 decades off, too high in 8, which misses, and is no better than guessing one value for all (rev-vdW-DF2 was 4.0 decades off, too high in 8, and misses). About half of those references are our estimates from the dose that saturates a face, whereas the calculation is for its best site. The 12 chances that H₂ or CH₄ reacts at a collision with a metal were 1.6 decades off, too high in 12, which passes (rev-vdW-DF2 was 1.0 decades off, too high in 10, and passes). The 43 full layers' densities were 27% off, which misses. On metals the outcome was right for 42 of 43 molecules that react on heating, and 18 of 27 that leave whole, which misses. Another 5 of its slowest cases hadn't ended. No rate was checked for a precursor of Mo, Ru or Hf, on a native oxide, or for any precursor on a layer. The SiO₂ slab isn't in its lowest form. The values here count from the slab as it was prepared, unless they say otherwise.", "definitions": "Energies are electronic ones, in eV, with no zero-point term. A binding energy, a top and a reaction energy count from the surface and the molecule apart, and are negative where they lie lower. A reaction's top is its highest saddle, or what stands in for one, and its products may lie higher still. Its barrier is that top above the whole molecule's bound state, as it's given. No barrier was searched between that state and the gas or a path's start, so the desorption barrier is taken as the binding's size. A reaction's values are those of the site where its path was followed, and its product may lie lower at another. A table of the fastest reaction's rates takes each method's own fastest at each temperature. But on a layer each reaction's way in from the gas was followed too, and gives the top where it's the harder step. A layer's loss counts from the intact layer, with any co-reactant apart. It's that of one of the better-held molecules, so a weaker one may go sooner, and the last ones later. A method that has no value for it is given r²SCAN+rVV10's in the fates. Those and the uptakes are a freshly dosed layer's, before any co-reactant. A star marks what is bound to the surface, and ·H a molecule or ligand that has taken up a hydrogen.", "rates": {"about": "Rates are by transition-state theory, from each named method's energies on r²SCAN+rVV10's structures, with a value for each temperature. The spread is the range of the methods' logarithms. rev-vdW-DF2 and optB88-vdW are close kin, so their agreement shows little. Gases are ideal, with their translation, rigid rotation, symmetry number and spin. Calculated vibrations are r²SCAN+rVV10's harmonic ones, of the whole molecule and of the surface's light atoms that it engages. A small imaginary one counts as real, and any under 50 cm⁻¹ is raised to that. Estimated vibrations come from a rule of ours, which turns a gas's rigid motions into soft vibrations and is fitted to calculated ones, so their prefactors are only typical ones. On 919 calculated states, most of them outside that fit, it misses the free energy's thermal part by 12% on average (about 13-fold in a rate at 280 °C), and by far more with bulky ligands, so it's shifted to match a like calculated state where there is one. For a bulky precursor that is bonded or reacting on an insulator's layer, that shift instead comes from fits of ours to how tightly its structure is held, made on about 4,000 calculated states. With each face left out in turn, they miss those states' thermal part by 5% on average (about threefold in a rate at 250 °C). They're less sure in the most crowded states, and at a top that is no saddle. On a conductor's layer the same fits are used, and are less sure, since they were made on insulators. They're corrected there by half of their mean miss on the clean face, for that precursor or else for others. Every site is taken to cover 0.2 nm², to match the calculated one, to ignore its neighbours and to trap each molecule that strikes it while it's empty. Desorption follows from that by detailed balance. “At once” marks a constant over kT/h, about 10¹³ s⁻¹, where this theory fails and no spread is given. A reaction's rate is how fast an unreacted site is converted for good, if that were its only reaction. A product can fall back until its by-product leaves, or until a further step uses it up, which is assumed to take a second. Only the time that a site spends unreacted is counted, unless a reaction's note says otherwise, so a rate can exceed that step's. A layer's group that leaves as a molecule counts as lost only once it's in the gas. An H atom that splits off an arriving molecule on a metal is assumed not to return. The rate includes the wait for a molecule, so it can't exceed the collisions, and methods that all reach that limit may still differ on the barrier. Tunnelling, other conformers and a weakly bound molecule's free gliding are left out, so the spread isn't the whole error. These are single steps on an ideal face, and not rates of growth.", "celsius": [150, 250, 350], "pressures_Pa": {"precursor": 10, "inhibitor": 100, "co-reactant": 100}}, "surfaces": {"Co(0001)": {"is": "bare Co(0001)", "work_function_eV": {"r²SCAN+rVV10": 5.11}}, "SiO₂": {"is": "amorphous SiO₂ with 4.1 OH per nm²", "note": "This is one patch of 1.5 nm² of one glass, whose sites differ from each other and from other patches'. It has strained small rings, and hollows about 5 Å deep.", "its_form_here": "These are the values of another form of the surface, 0.02 eV below the prepared one in r²SCAN+rVV10, to which it relaxed once a molecule was taken off.", "slab's_band_edges_from_the_vacuum_eV": {"r²SCAN+rVV10": {"highest_filled": -7.92, "lowest_empty": -1.73}, "HSE06-D3(BJ)": {"highest_filled": -8.86, "lowest_empty": -1.55}}}}, "precursor_on_the_clean_surfaces": {"Co(0001)": {"cell": "0.84 nm², 64 atoms before the gas, 3×3 k-points and 540 eV", "doubts": ["Some of these results are doubtful; see the notes after them."], "whole_molecule": {"held_by": "7 bonds between its C and the face's Co and 4 bonds between its Ru and the face's Co", "shortest_distances_Å": {"its C to the face's Co": 1.92, "its Ru to the face's Co": 2.51}, "its_most_stretched_bond": "Ru–C, by 59%", "bader_charge_of_the_bound_molecule_e": -1.23, "binding_energy_eV": {"r²SCAN+rVV10": -3.01, "rev-vdW-DF2": -2.68, "optB88-vdW": -2.54, "spread": "0.47 eV (16%)"}, "vibrations": "calculated", "desorption": {"log10_prefactor_per_second_at_250_C": 18.6, "log10_rate_constant_per_second": {"r²SCAN+rVV10": [-17.8, -10.9, -6.1], "rev-vdW-DF2": [-13.8, -7.6, -3.4], "optB88-vdW": [-12.2, -6.3, -2.3], "spread": [5.6, 4.6, 3.8]}}}, "fastest_reaction_by_r²SCAN+rVV10_at_250_C": {"equation": "Ru(tmm)(CO)₃ → C₇H₅O₃Ru* + H*, by C–H scission", "doubts": ["Some of these results are doubtful; see the notes after them."], "sort": "scission of one of its C–H bonds", "lengths_at_its_top_Å": {"C–H, parting": 1.73}, "bader_charge_of_the_gas's_atoms_at_its_end_e": -1.85, "reaction_energy_eV": {"r²SCAN+rVV10": -2.9, "rev-vdW-DF2": -2.62, "optB88-vdW": -2.41, "spread": "0.49 eV (17%)"}, "vibrations": "calculated and estimated", "log10_prefactor_per_second_at_250_C": 13.3, "notes_on_the_results": {"doubts": ["By r²SCAN+rVV10 at 250 °C its H could return within a second, so its rate holds only if that H is carried off."]}}, "other_reactions": [{"equation": "Ru(tmm)(CO)₃ → Ru(tmm)(CO)₂* + CO*", "r²SCAN+rVV10": {"reaction_energy_eV": -3.2}, "notes_on_the_results": {"doubts": ["At 250 °C its product mostly falls back."]}}], "notes_on_the_results": {"doubts": ["The bound molecule has a bond far longer than in the gas (Ru–C, by 59%), so it's only loosely called whole. Its binding, and the barriers that count from it, are those of a molecule that has already opened or partly come apart."]}}, "SiO₂": {"whole_molecule": {"held_by": "1 hydrogen bond between its O and the face's H", "shortest_distances_Å": {"its O to the face's H": 2.04}, "bader_charge_of_the_bound_molecule_e": 0.04, "binding_energy_eV": {"r²SCAN+rVV10": -0.86, "rev-vdW-DF2": -0.73, "optB88-vdW": -1.06, "HSE06-D3(BJ)": -0.93, "ωB97M-V": -0.89, "spread": "0.33 eV (38%)"}, "vibrations": "calculated", "desorption": {"log10_prefactor_per_second_at_250_C": 17.6, "log10_rate_constant_per_second": {"r²SCAN+rVV10": [8.8, 10.5, 11.6], "rev-vdW-DF2": [10.3, 11.7, 12.7], "optB88-vdW": [6.3, 8.5, 9.9], "HSE06-D3(BJ)": [7.9, 9.8, 11.0], "ωB97M-V": [8.4, 10.2, 11.4], "spread": [4.0, 3.2, 2.8]}}}, "fastest_reaction_by_r²SCAN+rVV10_at_250_C": {"equation": "O–H* + Ru(tmm)(CO)₃ → O–Ru(CO)₃(tmm·H)*", "doubts": ["Some of these results are doubtful; see the notes after them."], "sort": "addition of the face's O–H to its tmm ligand and its Ru", "lengths_at_its_top_Å": {"O–H, parting": 1.51, "H–C, forming": 1.3, "Ru–O, forming": 3.41}, "bader_charge_of_the_gas's_atoms_at_its_end_e": 0.73, "reaction_energy_eV": {"r²SCAN+rVV10": -1.23, "rev-vdW-DF2": -1.05, "optB88-vdW": -1.39, "HSE06-D3(BJ)": -1.19, "ωB97M-V": -1.33, "spread": "0.34 eV (28%)"}, "vibrations": "calculated", "log10_prefactor_per_second_at_250_C": 12.0, "notes_on_the_results": {"doubts": ["By r²SCAN+rVV10 at 250 °C its product mostly falls back, so its rate rests on the assumed further step, and would be higher if that is quicker.", "Its reaction energy is that of a lower form of the product, to which no way was calculated."]}}, "other_reactions": [{"equation": "Ru(tmm)(CO)₃ → Ru(tmm)(CO)₂* + CO", "doubts": ["Some of these results are doubtful; see the notes after them."], "r²SCAN+rVV10": {"reaction_energy_with_the_by_product_in_the_gas_eV": 0.93}, "notes_on_the_results": {"doubts": ["Its saddle is very loose, or another motion's."]}}]}}, "inhibitor_on_the_clean_surfaces": {"Co(0001)": {"whole_molecule": {"held_by": "2 bonds between its O and the face's Co", "shortest_distances_Å": {"its O to the face's Co": 2.17}, "bader_charge_of_the_bound_molecule_e": -0.06, "binding_energy_eV": {"r²SCAN+rVV10": -1.5, "rev-vdW-DF2": -1.16, "optB88-vdW": -1.34, "spread": "0.34 eV (23%)"}, "vibrations": "calculated", "desorption": {"log10_prefactor_per_second_at_250_C": 19.9, "log10_rate_constant_per_second": {"r²SCAN+rVV10": [2.9, 6.2, 8.4], "rev-vdW-DF2": [6.9, 9.4, 11.1], "optB88-vdW": [4.9, 7.8, 9.7], "spread": [4.0, 3.2, 2.7]}}}, "fastest_reaction_by_r²SCAN+rVV10_at_250_C": {"equation": "Si(nPr)(OMe)₃ → C₆H₁₅O₃Si* + H*, by C–H scission", "doubts": ["Some of these results are doubtful; see the notes after them."], "sort": "scission of one of its C–H bonds", "lengths_at_its_top_Å": {"C–H, parting": 1.62}, "bader_charge_of_the_gas's_atoms_at_its_end_e": -0.79, "reaction_energy_eV": {"r²SCAN+rVV10": -1.45, "rev-vdW-DF2": -1.09, "optB88-vdW": -1.12, "spread": "0.36 eV (25%)"}, "vibrations": "calculated", "log10_prefactor_per_second_at_250_C": 12.6, "notes_on_the_results": {"doubts": ["By r²SCAN+rVV10 at 250 °C its H could return within a second, so its rate holds only if that H is carried off.", "Its reaction energy is that of a lower form of the product, to which no way was calculated."]}}, "other_reactions": [{"equation": "Si(nPr)(OMe)₃ → Si(nPr)(OMe)₂* + OMe*", "doubts": ["Some of these results are doubtful; see the notes after them."], "r²SCAN+rVV10": {"reaction_energy_eV": -1.76}, "notes_on_the_results": {"doubts": ["At 250 °C its product mostly falls back.", "Another proposed path, which might be lower, came to nothing in DFT.", "A stretch of its way has no located saddle, and a higher one may lie there.", "Its reaction energy is that of a lower form of the product, to which no way was calculated."]}}]}, "SiO₂": {"whole_molecule": {"held_by": "2 hydrogen bonds between its O and the face's H", "shortest_distances_Å": {"its O to the face's H": 1.68}, "bader_charge_of_the_bound_molecule_e": 0.07, "binding_energy_eV": {"r²SCAN+rVV10": -1.42, "rev-vdW-DF2": -1.36, "optB88-vdW": -1.7, "HSE06-D3(BJ)": -1.54, "ωB97M-V": -1.47, "spread": "0.34 eV (24%)"}, "vibrations": "calculated", "desorption": {"log10_prefactor_per_second_at_250_C": 20.5, "log10_rate_constant_per_second": {"r²SCAN+rVV10": [4.8, 7.8, 9.9], "rev-vdW-DF2": [5.6, 8.5, 10.4], "optB88-vdW": [1.5, 5.2, 7.6], "HSE06-D3(BJ)": [3.4, 6.7, 8.9], "ωB97M-V": [4.3, 7.4, 9.5], "spread": [4.1, 3.3, 2.8]}}}, "fastest_reaction_by_r²SCAN+rVV10_at_250_C": {"equation": "O–H* + Si(nPr)(OMe)₃ → O–Si(nPr)(OMe)₂* + MeOH", "sort": "exchange of its OMe with the face's O–H", "lengths_at_its_top_Å": {"O–H, parting": 1.36, "Si–O, parting": 1.78, "H–O, forming": 1.08, "Si–O, forming": 2.09}, "reaction_energy_with_the_by_product_in_the_gas_eV": {"r²SCAN+rVV10": -0.9, "rev-vdW-DF2": -0.85, "optB88-vdW": -1.02, "HSE06-D3(BJ)": -1.0, "ωB97M-V": -0.91, "spread": "0.17 eV (19%)"}, "desorption_barrier_of_the_by_product_eV": {"r²SCAN+rVV10": 0.4, "rev-vdW-DF2": 0.32, "optB88-vdW": 0.43, "HSE06-D3(BJ)": 0.33, "ωB97M-V": 0.39, "spread": "0.11 eV (27%)"}, "vibrations": "calculated", "log10_prefactor_per_second_at_250_C": 12.0}}}, "inhibitor_layers": {"Co(0001)": {"molecules_in_the_cell": 2, "molecules_per_nm2": 1.4, "height_Å": 5.5, "bonds_to_the_face": {"Si–Co": {"for_each_molecule": 2.0, "mean_Å": 2.49}, "C–Co": {"for_each_molecule": 4.0, "mean_Å": 2.08}, "O–Co": {"for_each_molecule": 1.0, "mean_Å": 2.17}}, "share_of_the_face_hidden_from_above": 0.7, "widest_opening_from_above_Å": 3.4, "widest_opening_with_one_missing_Å": 6.9}, "SiO₂": {"form": "a layer of SiC₅H₁₃O₂ from Si(nPr)(OMe)₃, held by Si–O bonds, in place of some of the face's H (Si(nPr)(OMe)₃ + H* → SiC₅H₁₃O₂* + CH₄O)", "molecules_in_the_cell": 4, "molecules_per_nm2": 2.8, "height_Å": 4.7, "bonds_to_the_face": {"Si–O": {"for_each_molecule": 1.0, "mean_Å": 1.64}}, "hydrogen_bonds": {"the face's O–H to its O": {"for_each_molecule": 0.2, "mean_Å": 1.66}}, "share_of_the_face_hidden_from_above": 0.97, "widest_opening_from_above_Å": 0.7, "widest_opening_with_one_missing_Å": 4.2, "face's_protons_left_in_the_cell": {"O–H": 2}, "loss_by_heat": {"equation": "C₅H₁₃O₂Si* + H* → C₃H₈ + C₂H₆O₂Si*", "doubts": ["The step C₅H₁₃O₂Si* + H* → C₃H₈ + C₂H₆O₂Si* uses up a cell's 2 remaining acidic H, so by itself it can take at most 2 of its 4 molecules, and only thins the layer.", "Some of these results are doubtful; see the notes after them."], "reaction_energy_with_the_by_product_in_the_gas_eV": {"r²SCAN+rVV10": -0.63, "rev-vdW-DF2": -0.66, "optB88-vdW": -0.49, "HSE06-D3(BJ)": -0.66, "ωB97M-V": -0.55, "spread": "0.17 eV (27%)"}, "vibrations": "calculated", "log10_rate_per_molecule_per_second": {"r²SCAN+rVV10": [-17.2, -11.5, -7.6], "rev-vdW-DF2": [-16.5, -10.9, -7.1], "optB88-vdW": [-17.7, -11.9, -8.0], "HSE06-D3(BJ)": [-17.9, -12.1, -8.1], "ωB97M-V": [-19.4, -13.3, -9.1], "spread": [2.9, 2.4, 2.0]}, "notes_on_the_results": {"doubts": ["A stretch of its way has no located saddle, and a higher one may lie there.", "The step C₅H₁₃O₃Si* + H* → C₅H₁₄O₃Si uses up a cell's 2 remaining acidic H, so by itself it can take at most 2 of its 4 molecules, and only thins the layer.", "The layer is crowded, in that its weakest molecule gains 0.3 eV less than a lone one in r²SCAN+rVV10. Any one molecule's loss can relieve that, so a fast loss may only thin the layer."]}}, "loss_by_H₂": {"equation": "C₅H₁₃O₂Si* + H₂ → C₅H₁₄O₂Si + H*", "doubts": ["Some of these results are doubtful; see the notes after them."], "reaction_energy_with_the_by_product_in_the_gas_eV": {"r²SCAN+rVV10": 2.1, "rev-vdW-DF2": 1.87, "optB88-vdW": 2.33, "HSE06-D3(BJ)": 1.99, "ωB97M-V": 2.19, "spread": "0.46 eV (22%)"}, "vibrations": "calculated", "log10_rate_per_molecule_per_second": {"r²SCAN+rVV10": [-28.0, -22.1, -18.1], "rev-vdW-DF2": [-27.4, -21.6, -17.6], "optB88-vdW": [-28.2, -22.2, -18.2], "HSE06-D3(BJ)": [-28.0, -22.1, -18.0], "ωB97M-V": [-29.0, -22.9, -18.7], "spread": [1.6, 1.3, 1.1]}, "notes_on_the_results": {"doubts": ["This is of H₂'s binding. No bound state of the whole molecule was found.", "The layer is crowded, in that its weakest molecule gains 0.3 eV less than a lone one in r²SCAN+rVV10. Any one molecule's loss can relieve that, so a fast loss may only thin the layer."]}}, "notes_on_the_results": {"doubts": ["By r²SCAN+rVV10 this form wouldn't be taken up in 100 s at 100 Pa and then stay for a second, between 100 and 300 °C, so the layer may not form."]}}}, "precursor_on_a_full_layer": {"Co(0001)": {"whole_molecule": {"held_by": "no bond or hydrogen bond, going by distances", "shortest_distances_Å": {"its O to the face's Co": 3.05}, "height_of_its_Ru_above_the_undisturbed_layer's_highest_heavy_atom_Å": 1.3, "bader_charge_of_the_bound_molecule_e": -0.04, "binding_energy_eV": {"r²SCAN+rVV10": -0.54, "rev-vdW-DF2": -0.45, "optB88-vdW": -0.67, "spread": "0.22 eV (41%)"}, "vibrations": "estimated", "desorption": {"log10_rate_constant_per_second": {"r²SCAN+rVV10": [12.4, "at once", "at once"], "rev-vdW-DF2": ["at once", "at once", "at once"], "optB88-vdW": [10.8, 12.2, 13.0]}}}, "notes_on_the_results": {"doubts": ["The whole precursor binds more strongly once it has entered between the inhibitors, which is listed as a reaction."]}}, "SiO₂": {"note": "These take the layer as given, though r²SCAN+rVV10 doesn't show it to stay at 150 or 250 or 350 °C.", "whole_molecule": {"held_by": "no bond or hydrogen bond, going by distances", "shortest_distances_Å": {"its H to an inhibitor's O": 2.31}, "height_of_its_Ru_above_the_undisturbed_layer's_highest_heavy_atom_Å": 2.4, "bader_charge_of_the_bound_molecule_e": -0.01, "binding_energy_eV": {"r²SCAN+rVV10": -0.45, "rev-vdW-DF2": -0.4, "optB88-vdW": -0.62, "HSE06-D3(BJ)": -0.46, "ωB97M-V": -0.5, "spread": "0.22 eV (49%)"}, "vibrations": "estimated", "desorption": {"log10_rate_constant_per_second": {"r²SCAN+rVV10": ["at once", "at once", "at once"], "rev-vdW-DF2": ["at once", "at once", "at once"], "optB88-vdW": [11.5, 12.7, "at once"], "HSE06-D3(BJ)": ["at once", "at once", "at once"], "ωB97M-V": [12.9, "at once", "at once"]}}}, "fastest_reaction_by_r²SCAN+rVV10_at_250_C": {"equation": "[C₅H₁₃O₂Si]* + Ru(tmm)(CO)₃ → [C₅H₁₃O₂Si]Ru(tmm)(CO)₂* + CO, where the inhibitor's group is in square brackets", "doubts": ["Some of these results are doubtful; see the notes after them."], "sort": "an attack at a lone pair of the inhibitor's O", "lengths_at_its_top_Å": {"Ru–C, parting": 2.89, "Ru–O, forming": 2.84}, "reaction_energy_with_the_by_product_in_the_gas_eV": {"r²SCAN+rVV10": 1.23, "rev-vdW-DF2": 1.31, "optB88-vdW": 1.04, "HSE06-D3(BJ)": 1.27, "ωB97M-V": 0.89, "spread": "0.42 eV (34%)"}, "desorption_barrier_of_the_by_product_eV": {"r²SCAN+rVV10": 0.12, "rev-vdW-DF2": 0.07, "optB88-vdW": 0.14, "HSE06-D3(BJ)": 0.09, "ωB97M-V": 0.12, "spread": "0.07 eV (58%)"}, "vibrations": "estimated", "log10_prefactor_per_second_at_250_C": 13.0, "notes_on_the_results": {"doubts": ["Its saddle wasn't followed down to the reactants and the products."]}}}}, "precursor_on_a_layer_with_one_molecule_missing": {"SiO₂": {"note": "These take the layer as given, though r²SCAN+rVV10 doesn't show it to stay at 150 or 250 or 350 °C.", "whole_molecule": {"held_by": "no bond or hydrogen bond, going by distances", "shortest_distances_Å": {"its H to the face's O": 2.3}, "height_of_its_Ru_above_the_undisturbed_layer's_highest_heavy_atom_Å": -0.2, "bader_charge_of_the_bound_molecule_e": -0.01, "binding_energy_eV": {"r²SCAN+rVV10": -0.84, "rev-vdW-DF2": -0.77, "optB88-vdW": -1.09, "HSE06-D3(BJ)": -0.84, "ωB97M-V": -0.88, "spread": "0.32 eV (38%)"}, "vibrations": "estimated", "desorption": {"log10_prefactor_per_second_at_250_C": 17.6, "log10_rate_constant_per_second": {"r²SCAN+rVV10": [8.9, 10.6, 11.7], "rev-vdW-DF2": [9.7, 11.2, 12.2], "optB88-vdW": [6.0, 8.2, 9.7], "HSE06-D3(BJ)": [8.8, 10.5, 11.6], "ωB97M-V": [8.4, 10.2, 11.4], "spread": [3.7, 3.0, 2.5]}}}, "other_reactions": [{"equation": "O–H* + Ru(tmm)(CO)₃ → O–Ru(CO)₃(tmm·H)*", "doubts": ["Some of these results are doubtful; see the notes after them."], "r²SCAN+rVV10": {"reaction_energy_eV": -0.36}, "notes_on_the_results": {"doubts": ["At 250 °C its product mostly falls back.", "Its saddle wasn't followed down to the reactants and the products."]}}, {"equation": "[C₅H₁₃O₂Si]* + Ru(tmm)(CO)₃ → [C₅H₁₃O₂Si]Ru(tmm)(CO)₂* + CO, where the inhibitor's group is in square brackets", "doubts": ["Some of these results are doubtful; see the notes after them."], "notes_on_the_results": {"doubts": ["Its saddle wasn't followed down to the reactants and the products."]}}]}}, "comparison": {"about": "These are calculated steps on ideal slabs, and no forecast of whether or where a film grows, even where the methods agree. A rule that we built on such steps called 22 of 50 published cases of selective deposition rightly (44%), where always saying “no selectivity” gets 25. What follows comes from the same states as the rates above. The precursor's uptake is how often an empty site gains it for at least a second. Where the bound molecule stays that long, every collision is assumed to count, less any that a calculated saddle before that state turns back. Otherwise it's the collisions times the chance of its likeliest reaction that leaves its central atom there. It has a range where a product can fall back or carry that atom off, or where the whole molecule, if it ignored its neighbours, would fill most sites but leaves within a second, as the further step that uses that state up takes a second or no time. Where r²SCAN+rVV10 has a by-product leave within that second, its calculated exit is the further step, and gives no range. By our own criterion the inhibitor stays where a lone molecule takes the layer's form within 100 s at 100 Pa, and then can't return to the gas within a second. A form that loses an H to a metal, or an acidic one to a bare metallic nitride's N or a metal's adsorbed O (whose hop to the metal is assumed), stays instead unless it's over 0.2 eV uphill in free energy, with that H adsorbed or gone as H₂ at 0.1 Pa, and always where we lack the H's energy. The layer is then taken to be complete, unless heat removes one of its molecules, or takes one over the top of a scission on a metal (other than a β hydrogen's), within a second, which may only thin it, and the precursor then has no rate. Nor has it where a form that wouldn't last crosses such a top, or loses one of two fragments other than H, sooner than it returns to the gas. Otherwise, where no form stays the surface is taken to be clean, though a few molecules may still break there, and where only another form does, whose layer wasn't calculated, the precursor has no rate. A layer is full by our own cut-off on what a further molecule gains, and a missing molecule's site is as it was before the inhibitor came. Further bonds, cross-links and reactions of a molecule's leftover ligands are left out, and only a few sorts of loss were searched. A form that has given off a by-product is assumed not to return, though on a hydroxylated oxide it might, by taking a neighbouring OH's proton.", "the_inhibitor's_fate": {"Co(0001)": {"note": "These leave out its decomposition, which has no calculated rate.", "r²SCAN+rVV10": ["stays unless it decomposes", "stays unless it decomposes", "stays only if its by-product can't return"], "rev-vdW-DF2": ["stays unless it decomposes", "has no known fate (its layer's energies and a lone molecule's disagree)", "has no known fate (its layer's energies and a lone molecule's disagree)"], "optB88-vdW": ["stays unless it decomposes", "stays only if its by-product can't return", "doesn't stay"]}, "SiO₂": {"r²SCAN+rVV10": ["reacts too slowly to stay", "reacts too slowly to stay", "reacts too slowly to stay"], "rev-vdW-DF2": ["reacts too slowly to stay", "reacts too slowly to stay", "reacts too slowly to stay"], "optB88-vdW": ["reacts too slowly to stay", "stays", "stays"], "HSE06-D3(BJ)": ["reacts too slowly to stay", "reacts too slowly to stay", "reacts too slowly to stay"], "ωB97M-V": ["reacts too slowly to stay", "reacts too slowly to stay", "reacts too slowly to stay"]}}, "log10_of_the_precursor's_uptake_on_Co(0001)_over_that_on_SiO₂": {"without the inhibitor": {"r²SCAN+rVV10": [7.6, 8.0, "7.0 to 9.6"], "rev-vdW-DF2": [8.5, "7.9 to 9.6", "7.5 to 11.0"], "optB88-vdW": [4.5, "4.7 to 6.4", "4.8 to 8.3"], "spread": [4.0, 3.3, 2.7]}}, "at_250_C": {"the inhibitor": "By r²SCAN+rVV10, on Co(0001) the inhibitor stays unless it decomposes, and on SiO₂ it reacts too slowly to stay. On Co(0001) the layer's form lasts only if the H that it loses is carried off. On Co(0001) 2 of the layer's 2 molecules broke further as it was packed. On Co(0001) each of its molecules keeps a reactive group on its Si, whose further reactions are left out. On Co(0001) no rate is given for the layer's loss by heat or H₂. On SiO₂ the inhibitor would react in about 10^3.2 s, so a longer dose or a slightly lower barrier would leave some of it. By rev-vdW-DF2, on Co(0001) it has no known fate (its layer's energies and a lone molecule's disagree). By optB88-vdW, on SiO₂ it stays.", "without the inhibitor": "By r²SCAN+rVV10, on Co(0001) the precursor binds by 3.0 eV and stays, and is assumed to be taken up at every collision, which is an upper limit, as any barrier on its way in is left out. On Co(0001) its bound state already has a bond far longer than in the gas, and so is partly reacted. On SiO₂ the precursor is taken up by reacting (O–H* + Ru(tmm)(CO)₃ → O–Ru(CO)₃(tmm·H)*), at about 10^-4 s⁻¹. Its calculated uptake is at least tenfold faster on Co(0001) by all 3 methods."}}, "run_times": {"about": "Measured hours of all the calculations that this pair draws on, most of which other records share. A card is a GPU.", "programs": ["dft", "dft", "PET-MAD-S 1.6.0", "PET-OMat-S 1.0.0", "simple-dftd3 1.7"], "r²SCAN+rVV10": {"core_hours": 5112.14}, "rev-vdW-DF2": {"core_hours": 220.18}, "optB88-vdW": {"core_hours": 188.54}, "HSE06-D3(BJ)": {"core_hours": 3.44, "card_hours": 0.26}, "ωB97M-V": {"core_hours": 17.34, "card_hours": 0.55}, "searches, and other runs": {"core_hours": 1070.64, "card_hours": 0.27}}}